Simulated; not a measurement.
{"formula": "Li2SrCdCl6", "space_group": "C2/c", "property": "spin–orbit splittings at the band edges", "method": {"name": "r²SCAN with spin–orbit coupling", "program": "dft", "known_error": "In our tests on 11 semiconductors with no atom heavier than tellurium, r²SCAN's split-off energies were typically 5% under the measured ones (in Carrier and Wei, arXiv:cond-mat/0403409), while its gaps are usually too narrow, and its spin splittings have had only one test against measurement (Sakano et al., arXiv:1205.3005)."}, "notes": ["The bands, and so the gap, were made self-consistent with spin–orbit coupling, with no atom moved.", "The crystal has an inversion, which with time reversal keeps every level twofold, so no band's spins are split.", "Coordinates of k are in the reciprocal axes of the conventional cell.", "The remaining notes are on the crystal's structure and ground state.", "The gap of a halide in r²SCAN+rVV10 is typically 25 to 35% too narrow, by our tests."], "values": {"r²SCAN_gap_without_the_coupling_eV": 4.76, "r²SCAN_gap_with_the_coupling_eV": 4.76, "valence_top_at": "near k = (0.75, 0, −0.38)", "conduction_bottom_at": "Γ", "valence_spin_splitting_meV": 0, "valence_spin_splitting_coefficient_α_eV_Å": 0, "conduction_spin_splitting_meV": 0, "conduction_spin_splitting_coefficient_α_eV_Å": 0}, "structure": {"cell": {"a": 12.127, "b": 11.896, "c": 7.016, "beta": 100.7}, "sites": [["Li", "8f", 0.1774, 0.0813, 0.2998], ["Sr", "4e", 0, 0.4002, 0.25], ["Cd", "4e", 0, 0.7877, 0.25], ["Cl", "8f", 0.1223, 0.2342, 0.0898], ["Cl", "8f", 0.1201, 0.4026, 0.6447], ["Cl", "8f", 0.1395, 0.084, 0.6193]], "relaxed_in": "r²SCAN+rVV10", "starting_structure": "a calculated one from the Alexandria database"}, "ground_state": {"method": "r²SCAN+rVV10", "program": "dft", "energy_above_hull_meV_per_atom": 63, "magnetic_order": "none"}, "notes_on_the_results": {"notes": ["Without the coupling, neither edge is a threefold level that lies clear of the other bands, so no split-off energy is given."]}, "run_times": {"this_property": ["r²SCAN single point (20 atoms, 24 k-points): 20 s on 4 vCPUs (Intel Xeon).", "r²SCAN single point (20 atoms, 90 k-points): 15 s on 16 vCPUs (Intel Xeon).", "r²SCAN single point with band energies, 4 runs (20 atoms, 24 k-points): from 7 s (bands at 15 k-points) to 16 s (bands at 20 k-points) on 16 vCPUs, summing to 44 s.", "r²SCAN+SOC single point with band energies (20 atoms, 24 k-points, with a search for the band edges over many further k-points): 29 s on 16 vCPUs (Intel Xeon).", "Together these used 25 vCPU-minutes."]}}